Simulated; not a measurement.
{"formula": "Cu2InGaSe4", "space_group": "I-4", "property": "refractive index and optical absorption", "method": {"name": "r²SCAN by independent particles, moved to HSE06's gap, without excitons, local fields, phonons or spin–orbit coupling", "program": "dft", "known_error": "In our tests on 54 crystals with direct gaps over 1.2 eV, it missed the refractive index measured below the gap by 3% on average, while Abbe numbers were about a quarter too high, and absorption near the edge was often only half the measured."}, "notes": ["The onsets share the error of HSE06's gap. In our tests on 80 compounds of Cu or Ag, HSE06 missed the measured gap by 0.35 eV on average, and was usually too narrow.", "The remaining notes are on the crystal's structure and ground state.", "r²SCAN puts Cu's and Ag's filled d levels too high, so such a compound's gap is typically 0.6 to 1.1 eV too narrow, and can close."], "caution": "Some of these results are doubtful; see the notes after them.", "values": {"refractive_index_at_long_wavelengths": 2.93, "electronic_permittivity": 8.58, "refractive_index_at_589_nm": 3.18, "refractive_index_at_589_nm_by_polarisation": {"across c": 3.2, "along c": 3.15}, "birefringence_at_long_wavelengths": 0.032, "birefringence_at_589_nm": 0.049, "abbe_number": null, "onset_of_direct_absorption_at_1_per_μm_eV": 1.11, "onset_above_band_gap_eV": 0.03, "onset_of_direct_absorption_at_10_per_μm_eV": 2.29, "direct_absorption_at_589_nm_per_μm": 8.2, "efficiency_of_an_ideal_solar_cell_0.5_μm_thick_by_direct_absorption_percent": 31.5}, "structure": {"cell": {"a": 5.702, "c": 11.4}, "sites": [["Cu", "2a", 0, 0, 0], ["Cu", "2c", 0, 0.5, 0.25], ["In", "2b", 0, 0, 0.5], ["Ga", "2d", 0, 0.5, 0.75], ["Se", "8g", 0.2337, 0.2356, 0.1309]], "relaxed_in": "r²SCAN", "starting_structure": "a calculated one from the Materials Project"}, "ground_state": {"method": "r²SCAN", "program": "dft", "energy_above_hull_meV_per_atom": 4, "magnetic_order": "none"}, "notes_on_the_results": {"notes": ["Every transition is moved up by 0.77 eV, which makes the least direct gap 1.08 eV, as in HSE06. That is also its band gap.", "The transition across r²SCAN's least direct gap, at Γ, is allowed: its Kane energy 2|p|²/m is 1.9 eV, as a mean over polarisations (0.00 across c and 5.6 along c). Another strong transition lies only 0.03 eV higher, and isn't counted.", "The polarisations' onsets lie close together: their spread, from where one reaches 1 per μm to where all do, is 0.03 eV.", "Up to 8 eV, the mean ε₂, smoothed, has peaks of 8.2 at 2.8 eV, 7.1 at 4.9 eV, 9.3 at 5.9 eV and 8.9 at 6.6 eV.", "Light of 589 nm lies above the direct gap, so the index there is the real part of a complex one, which we haven't tested and which can change fast with the wavelength. The mean index rises by 0.3813 from 656 to 486 nm, for an Abbe number of 5.7, which doesn't count, since the crystal absorbs at or near those wavelengths.", "Sunlight (AM1.5G) offers 44.5 mA/cm² above the band gap of 1.08 eV, of which a film 500 nm thick on a mirror, with no reflection at its front, absorbs 43.4. With only the radiative loss of a perfect absorber with that gap, a film's efficiency would be 31.5%. That is as uncertain as the absorption near the edge.", "The shift exceeds the gap that it corrects, so the strength of the absorption near the edge is uncertain.", "Spin–orbit coupling, which is left out, narrows the least direct gap by 0.08 eV, and may move the onsets by as much."]}, "run_times": {"this_property": ["HSE06 single point (8 atoms, 75 k-points): 44 s on 16 vCPUs (AMD EPYC).", "r²SCAN single point with independent-particle optics, 2 runs (8 atoms, 200 k-points): 21 s (1 k-point for the optics, 11 empty bands) and 5.9 min (35 empty bands) on 4 vCPUs (AMD EPYC).", "Together these used 37 vCPU-minutes."]}}